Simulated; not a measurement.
{"formula": "CuBS2", "space_group": "I-42d", "property": "barrier to an ion's migration", "of": {"ion": "Cu", "charge": 1, "mechanism": "interstitial", "path": "the easiest"}, "method": {"name": "HSE06 in a supercell, on paths from nudged elastic bands in the learned potential PET-MAD", "program": "The DFT code, with UPET 0.3.1 and ASE 3.30 for the paths", "known_error": "In our tests on 21 barriers of charged defects in insulators, nearly all of them vacancies, HSE06 missed the measured one by 0.16 eV on average and was too low in 17, where r²SCAN missed by 0.13 eV."}, "notes": ["The barrier is the least energy, above the lowest form of one isolated interstitial, at which the hops that were found join into an endless path. The energy to make the interstitial, its binding to other defects, and zero-point motion are left out.", "The supercell has 64 atoms and repeats every 10.0 Å, with the crystal's lattice held. The interstitial is made by adding Cu⁺, against a uniform background charge, so no polaron goes with it. The lattice is r²SCAN's, and HSE06's own could give another barrier. The potential has no notion of charge, so its own energies may be those of another charge.", "The potential's own values, the hops' lengths and the size corrections come from structures that the learned potential PET-MAD relaxed and DFT didn't. The potential was trained on r²SCAN, and has no notion of charge.", "Each energy has its own size correction, for the strain between the defect and its periodic copies, which the potential finds in a cell of 320 atoms.", "HSE06 samples the supercell's whole zone with one special k-point.", "The limiting hop is that of DFT's path, and needn't be the one that sets the potential's own barrier.", "Fixed settings of the search for hops, unless a run says otherwise: BFGS relaxes the defect's forms to 0.015 eV/Å or for 150 steps, whichever comes first. A band starts with 5 to 9 images between its ends, and has springs of 1 eV/Å² and the improved tangent. FIRE moves it to 0.3 eV/Å or for 25 steps, and then, with its top image climbing and looser limits for the others, to 0.04 eV/Å or for 80 steps. A band that passes a resting place is split there. A top image that hasn't settled is then moved on its own, by BFGS. A hop is given up if its ends relax to other places, if over 0.12 eV/Å is left on its top image, or if an atom jumps over 2.2 Å between images. In a larger cell BFGS relaxes each form and saddle to 0.01 eV/Å or for 110 steps, with a saddle kept from moving along its band. Any band still running 120 minutes into the search is stopped, and so is any relaxation at 180 minutes.", "Fixed settings of DFT's correction of a hop: it takes up to 10 quasi-Newton steps, which start from the potential's force constants and move no atom over 0.2 Å. They end once the next is predicted to change the energy by under 0.02 eV, or 0.06 after the last that is allowed, and that change is added. A saddle whose first forces reach 0.15 eV/Å (rms) is also tested by a step off it, if any step is left. HSE06 takes its own such steps after the semilocal functional's, from that one's geometry and force constants wherever it has settled the cell.", "The remaining notes are on the crystal's structure and ground state.", "r²SCAN puts Cu's and Ag's filled d levels too high, so such a compound's gap is typically 0.6 to 1.1 eV too narrow, and can close."], "caution": "Some of these results are doubtful; see the notes after them.", "structure": {"cell": {"a": 4.988, "c": 9.041}, "sites": [["Cu", "4a", 0, 0, 0], ["B", "4b", 0, 0, 0.5], ["S", "8d", 0.303, 0.25, 0.125]], "relaxed_in": "r²SCAN", "starting_structure": "a calculated one from the Materials Project"}, "values": {"barrier_eV": 0.1, "path_crosses_the_crystal": "in all three directions", "hops_calculated_in_DFT": [{"between": "form A and form A", "length_Å": 1.76, "saddle_above_the_lowest_form_eV": 0.1}, {"between": "form A and form A", "atoms_move_by_Å": [1.36, 1.36, 1.21], "saddle_above_the_lowest_form_eV": 0.1}, {"between": "form A and form C", "atoms_move_by_Å": [1.36, 0.92, 0.92], "saddle_above_the_lowest_form_eV": 0.11}, {"between": "form A and form B", "atoms_move_by_Å": [1.18, 1.15], "saddle_above_the_lowest_form_eV": 0.14}], "energy_above_the_lowest_form_eV": {"form A": 0.0, "form B": 0.09, "form C": 0.11}, "neighbours_of_the_ion_that_moves_farthest": {"at_the_limiting_saddle": "3 S at 2.18 to 2.27 Å and 2 B at 2.84 to 3.10 Å", "nearest_other_atom_there": "Cu at 2.31 Å", "nearest_S_there_had_they_not_moved": "2.06 to 2.19 Å", "nearest_S_when_it_is_on_its_lattice_site": "4 at 2.26 Å"}, "size_correction_in_the_barrier_eV": -0.01, "by_the_learned_potential_alone": {"barrier_eV": 0.1, "energies_along_the_limiting_hop_without_size_correction_eV": [0.01, 0.04, 0.1, 0.11, 0.09, 0.04, 0.01], "limiting_hop_bows_by_Å": 0.0}}, "ground_state": {"method": "r²SCAN", "program": "dft", "energy_above_hull_meV_per_atom": 0, "magnetic_order": "none"}, "notes_on_the_results": {"notes": ["As the potential relaxes it, without DFT, the interstitial can rest in several forms. Form A is a pair of Cu atoms 2.28 Å apart, in place of one on a site of Cu. Form B, which is 0.01 eV higher, is at (0.50, 0.00, 0.56), with 4 S at 2.17 to 2.36 Å and 3 B at 2.63 to 2.88 Å. Form C, which is 0.09 eV higher, is a pair of Cu atoms 2.27 Å apart, in place of one on a site of Cu.", "For comparison, r²SCAN by the DFT code puts the limiting saddle 0.10 eV above the same form of the interstitial, with the same correction for the cell's size, where HSE06 has 0.10. The semilocal functional's forces were already small for the interstitial and the saddle, which it left as the potential had relaxed them.", "On the interstitial as the potential had relaxed it, HSE06 found forces of 0.26 eV/Å (rms), and took 1 step, which moved atoms by up to 0.05 Å. On the saddle as the potential had relaxed it, HSE06 found forces of 0.26 eV/Å (rms), and took 1 step, which moved atoms by up to 0.06 Å.", "In the supercell the potential has 0.10 eV for the saddle that limits its own easiest path, and on the same structures, with no atom moved, a second potential, PET-OMat, has 0.13 eV.", "The search follows a limited number of forms and hops, and can miss a lower path. Of 17 candidate hops, 13 were followed to a saddle, and 3 of those proved to be several hops in a row."]}, "run_times": {"this_property": ["HSE06 single point, 18 runs: from 10 s (8 atoms, 75 k-points) to 90 s (65 atoms, 1 k-point, charged cell) on 16 vCPUs (AMD EPYC), summing to 22 min.", "r²SCAN single point, 8 runs: from 3 s (8 atoms, 75 k-points) to 48 s (65 atoms, 1 k-point, charged cell) on 4 vCPUs (AMD EPYC), summing to 2.8 min.", "The learned potential PET-MAD, relaxations and nudged elastic bands for an interstitial's hops (65 atoms, at least 13 paths, minima and saddles relaxed again with 321 atoms): 12 min on 16 vCPUs (AMD EPYC).", "The learned potential PET-MAD, finite-difference Hessian to precondition DFT's steps, 7 runs (65 atoms): 33 to 82 s each on 4 vCPUs, summing to 5.7 min.", "Together these used 9.7 vCPU-hours."]}}